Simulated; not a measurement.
{"material": "amorphous Ta₀.₈Zr₀.₂O₂.₄ on SiGe₃", "family": "amorphous insulators on silicon, germanium and other cubic channels", "design": {"channel": "SiGe3", "host": "Ta", "guest": "Zr", "share": 0.2, "nitrogen": 0}, "what": "one cell of amorphous Ta₀.₈Zr₀.₂O₂.₄", "formula": "Ta24Zr6O72", "method": "Quenched from the melt with the learned potential PET-MAD, which also gave the vibrations, and relaxed with its cell in r²SCAN (our DFT code). The gap with vibrations is from one snapshot, so its difference from the gap at rest is noisy. A gap is at Γ. It passes over one filled level for every 20 anions, and up to as many empty ones that are spread over fewer than ten atoms. The optical permittivity is from r²SCAN in VASP.", "check_against_measurements": {"summary": "This method failed its check, against internal photoemission from one group on 12 channels and photoemission from seven groups on silicon. Between channels, a change in the insulator's conduction edge over the channel's valence edge was 0.68 eV off (root mean square), where 0.5 was allowed and predicting no change gives 0.70. A change of insulator was 0.69 eV off for electrons, against 0.64, and 0.87 for holes, against 0.92. Without silica, both were about twice as far off as predicting no change. Against internal photoemission, the conduction edges of insulators other than silica lay 0.5 eV too low on silicon, on average, and 0.5 eV too high on germanium. Barriers for holes were 0.7 eV too high on average, and Al₂O₃'s and HfO₂'s on silicon 0.9 to 2.3 eV too high. Nine of the alloy channels weren't compared, SiGe among them. The channel's gap, which the barrier for electrons subtracts, is unchecked, as are the density, the permittivity and the bonds.", "properties": {}}, "caveats": ["By our own rule, a cell is partly crystallised if its cations' strongest Bragg peak is over half a perfect crystal's. Glassy ones have 0.15 to 0.4 of it, and some lie between.", "The hybrid's gaps of these glasses can miss those of real films by about 2 eV either way. Silica's is 9.9 eV against a measured 8.9 (Afanas'ev and Stesmans, 2000)."], "quench_ps": 13.8, "partly_crystallised": false, "density_g_cm3": 6.341, "optical_permittivity_zz": 3.938, "gap_ev": {"r2scan": 4.157, "hse06": 5.232, "dielectric_dependent_pbe0": 6.036, "dielectric_dependent_pbe0_with_vibrations": 5.596}, "cations": {"Ta": {"anions_around": 5.458, "median_bond_angstrom": 1.941}, "Zr": {"anions_around": 6.0, "median_bond_angstrom": 2.104}}, "largest_force_left_ev_angstrom": 0.042, "structure_from_learned_potential": {"lattice_angstrom": [[11.824, 0.0, 0.0], [0.0, 11.824, 0.0], [0.0, 0.0, 11.824]], "sites_fractional": [["O", 0.4692, 0.8137, 0.0553], ["O", 0.2999, 0.6264, 0.9213], ["O", 0.8496, 0.6537, 0.2623], ["O", 0.4537, 0.94, 0.4858], ["Zr", 0.8422, 0.4942, 0.4987], ["O", 0.3654, 0.7199, 0.6944], ["O", 0.7501, 0.4949, 0.6371], ["O", 0.0295, 0.3003, 0.9798], ["O", 0.9795, 0.7242, 0.6164], ["Zr", 0.9787, 0.6969, 0.7867], ["Ta", 0.6501, 0.1541, 0.8199], ["Ta", 0.3288, 0.5874, 0.7758], ["O", 0.2988, 0.7986, 0.4761], ["O", 0.9782, 0.8113, 0.381], ["Ta", 0.0419, 0.083, 0.5024], ["O", 0.4715, 0.5323, 0.8046], ["O", 0.6476, 0.0016, 0.8008], ["Ta", 0.6268, 0.5155, 0.733], ["O", 0.41, 0.8871, 0.2721], ["O", 0.9749, 0.9486, 0.5574], ["O", 0.4932, 0.5903, 0.037], ["O", 0.3474, 0.101, 0.3494], ["O", 0.8122, 0.3517, 0.0276], ["O", 0.2867, 0.3357, 0.3256], ["Ta", 0.6293, 0.9156, 0.4965], ["O", 0.0715, 0.1465, 0.6396], ["Ta", 0.9911, 0.5809, 0.2307], ["Ta", 0.1717, 0.1727, 0.7733], ["O", 0.9774, 0.0751, 0.9511], ["O", 0.7665, 0.3545, 0.4515], ["O", 0.3983, 0.5524, 0.2349], ["O", 0.186, 0.0089, 0.4729], ["O", 0.1496, 0.532, 0.2754], ["O", 0.0503, 0.8125, 0.8879], ["Zr", 0.491, 0.5319, 0.37], ["Ta", 0.5989, 0.7104, 0.0497], ["O", 0.6278, 0.6696, 0.7155], ["Ta", 0.1316, 0.3961, 0.3531], ["Ta", 0.8962, 0.8147, 0.5195], ["Zr", 0.6804, 0.8281, 0.7616], ["O", 0.2997, 0.1887, 0.6911], ["O", 0.6505, 0.5703, 0.347], ["Ta", 0.9036, 0.2132, 0.9977], ["O", 0.7551, 0.8671, 0.3918], ["O", 0.6484, 0.762, 0.1949], ["Zr", 0.1908, 0.3003, 0.0569], ["Ta", 0.4325, 0.7631, 0.5507], ["Ta", 0.4132, 0.2476, 0.3614], ["Ta", 0.1193, 0.4454, 0.659], ["O", 0.406, 0.0301, 0.0898], ["O", 0.4269, 0.238, 0.5226], ["O", 0.2072, 0.9025, 0.263], ["O", 0.5722, 0.7685, 0.4333], ["O", 0.0164, 0.0266, 0.3216], ["O", 0.645, 0.7867, 0.9238], ["O", 0.2796, 0.723, 0.1302], ["O", 0.2272, 0.2258, 0.9113], ["O", 0.152, 0.0215, 0.8256], ["O", 0.0769, 0.2264, 0.3924], ["O", 0.4358, 0.6088, 0.5099], ["O", 0.2373, 0.4637, 0.0644], ["O", 0.0808, 0.3285, 0.2079], ["Ta", 0.3372, 0.5842, 0.0879], ["Ta", 0.3453, 0.8764, 0.1276], ["O", 0.1528, 0.5835, 0.7362], ["Zr", 0.7423, 0.2025, 0.5134], ["O", 0.0562, 0.7208, 0.1929], ["O", 0.5198, 0.1976, 0.2422], ["O", 0.7295, 0.6056, 0.0493], ["O", 0.2218, 0.9232, 0.0275], ["O", 0.6426, 0.0701, 0.4639], ["O", 0.5374, 0.4122, 0.6351], ["O", 0.5522, 0.8565, 0.6364], ["O", 0.3648, 0.2732, 0.0813], ["O", 0.8887, 0.1409, 0.4849], ["O", 0.9242, 0.5592, 0.8691], ["O", 0.9718, 0.4733, 0.3655], ["O", 0.5056, 0.2336, 0.7761], ["O", 0.0997, 0.3251, 0.7544], ["O", 0.703, 0.4717, 0.8649], ["Ta", 0.0842, 0.9497, 0.9561], ["Ta", 0.8217, 0.5005, 0.9772], ["O", 0.5832, 0.1727, 0.9768], ["O", 0.9486, 0.52, 0.097], ["O", 0.1726, 0.4189, 0.5091], ["O", 0.7926, 0.1851, 0.8824], ["Ta", 0.3177, 0.9488, 0.3964], ["O", 0.5153, 0.3722, 0.3778], ["Ta", 0.7181, 0.7144, 0.3328], ["Ta", 0.0392, 0.166, 0.2389], ["O", 0.0071, 0.9275, 0.11], ["Ta", 0.0534, 0.8726, 0.2491], ["O", 0.9026, 0.1736, 0.1566], ["O", 0.7576, 0.8833, 0.5995], ["O", 0.838, 0.7778, 0.7886], ["O", 0.1538, 0.139, 0.1401], ["Ta", 0.4752, 0.1676, 0.0924], ["O", 0.9748, 0.4729, 0.6079], ["O", 0.7041, 0.2043, 0.6754], ["O", 0.3061, 0.4283, 0.6999], ["Ta", 0.4211, 0.3076, 0.6667], ["O", 0.8092, 0.669, 0.4762]]}, "structure_after_r2scan": {"lattice_angstrom": [[11.53, 0.117, -0.116], [0.117, 11.728, -0.042], [-0.116, -0.042, 11.703]], "sites_fractional": [["O", 0.4517, 0.7493, 0.0631], ["O", 0.3143, 0.5993, 0.937], ["O", 0.8395, 0.6182, 0.296], ["O", 0.4618, 0.9999, 0.4593], ["Zr", 0.8362, 0.5093, 0.4598], ["O", 0.3772, 0.7083, 0.7099], ["O", 0.7348, 0.4346, 0.5924], ["O", 0.0362, 0.2718, 0.9583], ["O", 0.032, 0.7573, 0.6168], ["Zr", 0.0057, 0.72, 0.7815], ["Ta", 0.6481, 0.1516, 0.8075], ["Ta", 0.3363, 0.5744, 0.7858], ["O", 0.3243, 0.8292, 0.4991], ["O", 0.9506, 0.8261, 0.3948], ["Ta", 0.0229, 0.1091, 0.5136], ["O", 0.4892, 0.5132, 0.7945], ["O", 0.6581, 0.9937, 0.7944], ["Ta", 0.6281, 0.5074, 0.6989], ["O", 0.3995, 0.8878, 0.2765], ["O", 0.9575, 0.9725, 0.561], ["O", 0.53, 0.5487, 0.0325], ["O", 0.3327, 0.1152, 0.3356], ["O", 0.8135, 0.3691, 0.0043], ["O", 0.3218, 0.3821, 0.3698], ["Ta", 0.6241, 0.9321, 0.4808], ["O", 0.0583, 0.1566, 0.6595], ["Ta", 0.9946, 0.5731, 0.2349], ["Ta", 0.1476, 0.2144, 0.795], ["O", 0.9304, 0.0637, 0.9644], ["O", 0.7882, 0.3676, 0.3908], ["O", 0.4464, 0.5374, 0.2447], ["O", 0.1784, 0.0273, 0.4833], ["O", 0.1558, 0.5323, 0.2747], ["O", 0.0434, 0.8482, 0.8866], ["Zr", 0.4801, 0.4697, 0.3963], ["Ta", 0.6052, 0.6861, 0.0352], ["O", 0.6134, 0.6592, 0.6589], ["Ta", 0.1602, 0.395, 0.3606], ["Ta", 0.8994, 0.8223, 0.5504], ["Zr", 0.6717, 0.8282, 0.7439], ["O", 0.2749, 0.2044, 0.7022], ["O", 0.6404, 0.5628, 0.3935], ["Ta", 0.8924, 0.22, 0.9939], ["O", 0.7156, 0.8782, 0.3609], ["O", 0.6447, 0.7269, 0.1923], ["Zr", 0.2115, 0.29, 0.0569], ["Ta", 0.4423, 0.7401, 0.5621], ["Ta", 0.4835, 0.1583, 0.3919], ["Ta", 0.0976, 0.4744, 0.6597], ["O", 0.4362, 0.9666, 0.0645], ["O", 0.4235, 0.2141, 0.5391], ["O", 0.1907, 0.8957, 0.2857], ["O", 0.5603, 0.7723, 0.4397], ["O", 0.0013, 0.0418, 0.3295], ["O", 0.6245, 0.763, 0.8947], ["O", 0.2756, 0.6946, 0.1587], ["O", 0.242, 0.3056, 0.8949], ["O", 0.146, 0.0771, 0.8825], ["O", 0.0845, 0.2349, 0.3955], ["O", 0.4171, 0.5975, 0.4963], ["O", 0.2852, 0.4393, 0.0949], ["O", 0.1131, 0.3209, 0.2092], ["Ta", 0.3705, 0.5717, 0.1036], ["Ta", 0.3371, 0.8455, 0.1376], ["O", 0.1586, 0.6055, 0.7427], ["Zr", 0.7228, 0.262, 0.5007], ["O", 0.0342, 0.7243, 0.212], ["O", 0.5448, 0.13, 0.2366], ["O", 0.7656, 0.629, 0.0294], ["O", 0.2108, 0.9099, 0.0523], ["O", 0.6409, 0.0992, 0.4505], ["O", 0.5134, 0.4124, 0.6024], ["O", 0.5394, 0.8693, 0.626], ["O", 0.3591, 0.2031, 0.0816], ["O", 0.8763, 0.1818, 0.4969], ["O", 0.9583, 0.578, 0.8604], ["O", 0.9869, 0.4703, 0.3697], ["O", 0.5001, 0.2444, 0.7863], ["O", 0.0594, 0.3553, 0.7506], ["O", 0.732, 0.5033, 0.826], ["Ta", 0.0705, 0.9724, 0.9842], ["Ta", 0.8464, 0.5155, 0.9556], ["O", 0.5921, 0.1461, 0.9738], ["O", 0.9639, 0.5157, 0.0912], ["O", 0.1569, 0.4225, 0.5223], ["O", 0.7891, 0.204, 0.8635], ["Ta", 0.3003, 0.9648, 0.4012], ["O", 0.5604, 0.306, 0.3952], ["Ta", 0.6959, 0.7063, 0.3452], ["Ta", 0.033, 0.175, 0.2395], ["O", 0.984, 0.9276, 0.1233], ["Ta", 0.0309, 0.8785, 0.2675], ["O", 0.8932, 0.2051, 0.1602], ["O", 0.7464, 0.9089, 0.5884], ["O", 0.8443, 0.7768, 0.7291], ["O", 0.1245, 0.1198, 0.1231], ["Ta", 0.4888, 0.1108, 0.087], ["O", 0.9577, 0.526, 0.6016], ["O", 0.6799, 0.2038, 0.662], ["O", 0.2941, 0.434, 0.7025], ["Ta", 0.4064, 0.3026, 0.67], ["O", 0.7995, 0.6966, 0.493]]}, "run_times": ["r²SCAN and HSE06 on the channel's crystal in our DFT code (8 atoms): 227 s on 16 vCPUs (AMD EPYC).", "melt, quench and vibrations of the glass with PET-MAD, 6 runs (102 atoms): 1,715 to 2,335 s each on 4 vCPUs (AMD EPYC).", "r²SCAN relaxation of the glass in our DFT code, 6 runs (102 atoms): 155 to 706 s each on 16 vCPUs (AMD EPYC, Intel Xeon).", "levels of the glass in our DFT code, once with HSE06 and twice with dielectric-dependent PBE0, 6 runs (102 atoms): 249 to 494 s each on 16 vCPUs (AMD EPYC, Intel Xeon).", "melt and quench of the insulator on the channel with PET-MAD, 10 runs (223 atoms): 534 to 1,314 s each on 16 vCPUs (AMD EPYC, Intel Xeon).", "r²SCAN relaxation of the stack in our DFT code, 10 runs (223 atoms): 188 to 430 s each on 16 vCPUs (AMD EPYC, Intel Xeon)."]}